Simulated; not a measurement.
{"molecule": "YCp", "what": "How (cyclopentadienyl)yttrium ionises, takes up an electron and breaks into ions, in the gas", "formula": "C5H5Y", "ligands": {"Cp": "cyclopentadienyl"}, "about": "Each species is calculated as one molecule in vacuum, in its lowest form found. Molecules are chosen to fill series, and some have never been made.", "series": ["The ions of MCp, in the gas", "The ions of YX, in the gas", "The ions of YCpₙ, in the gas", "Ions by the loss of Cp from MCp, in the gas", "Ions by the loss of X from YX, in the gas", "Ions by the loss of Cp from YCpₙ, in the gas"], "method": {"program": "PySCF 2.15.1, with density fitting. Our own code converges most of its orbitals, by direct minimisation, moves the atoms, and does some of its sums in a faster order.", "structures": "Relaxed in ωB97X-D3(BJ) and def2-TZVP (def2-SVP on C and H past 12 atoms), with core potentials beyond Kr, and with diffuse s and p functions for an anion. Differences of its forces gave the harmonic vibrations. Hirshfeld's charges and spins rest on spherical, spin-restricted Hartree–Fock atoms in their ground configurations, with fractional fillings.", "search": "A neutral's shapes, conformers and spins were searched with the learned potential OrbMol-v2, and then with DFT. Each ion was relaxed in its likely spins, first in def2-SVP, from the neutral's structure, from forms that the potential proposed and, with up to 8 atoms, from stretched and bent ones. It's the lowest form that any start reached, even if its bonds changed. Other isomers weren't searched for, and may lie lower.", "energies": "Differences of single points on those structures, with all electrons and scalar relativity (X2C), in x2c-TZVPPall with diffuse s, p and d functions (on H, x2c-TZVPall with a diffuse s). Each electronic state is the lowest found in ωB97X-D3(BJ), and the other methods start from it. Open shells are unrestricted, and so is a singlet where that was found to lower it. The main method is ωB97M-V, whose VV10 term is added after convergence, and B2GP-PLYP is a double hybrid. Each species has the spin that is lowest in ωB97M-V, unless all three other functionals put another lower. PBE0, and r²SCAN more so, tend to spread a hole or an extra electron too widely, which makes such ions too stable. An anion counts only if it holds its electron, in ωB97M-V and at its own structure, since the energy of one that doesn't depends on the basis.", "CCSD(T)": "On BHandHLYP's determinant of the same state, in x2c-QZVPPall with diffuse s to f functions (on H, x2c-TZVPPall with diffuse s and p). The empty orbitals are cut to the natural ones with fillings over about 10⁻⁴, and MP2 adds the rest. The valence is correlated, with the outer core of groups 1 to 12 and the filled d shell of groups 13 and 14. It isn't extrapolated to a complete basis.", "shared_terms": "Every method's value includes the same spin–orbit shift, from two-component X2C with Boettger's screening, in a split-valence basis, with 30% exact and 70% non-collinear Slater exchange, whose spin part is scaled where a transition metal's spin would otherwise change. In tests that scaling itself lowered a state by up to 0.14 eV (2% of an ionisation energy), and which states had it isn't recorded. The shift can also miss much of a degenerate level's lowering, which matters most in small radicals of heavy metals. Adiabatic values and thresholds are for 0 K, with the same unscaled zero-point energies. Vertical ones have none. An affinity is positive where the anion lies below the neutral.", "neutrals_whose_search_was_refined_in_PBE0-D3(BJ)_in_dft": ["Cp"]}, "checks_against_measurements": ["On 24 measured vertical ionisation energies of transition metals' compounds (d⁰ and d¹⁰ halides and oxides, metallocenes and two carbonyls), ωB97M-V is off by a mean of 0.22 eV (2.3%), which passes the limit of 5% that was set beforehand, as do its trends. It had no case like this one, so this counts as unchecked.", "On 23 measured adiabatic ionisation energies of transition metals' compounds (small oxides, carbonyls, Cp compounds and three monofluorides), ωB97M-V is off by a mean of 0.22 eV (2.9%), which passes the limit of 5% that was set beforehand, as do its trends. It had no case like this one, so this counts as unchecked.", "On 36 measured adiabatic electron affinities of transition metals' compounds (mostly oxides and carbonyls, with only two halides), ωB97M-V is off by a mean of 0.20 eV (9.8%), which passes the limit of 12% that was set beforehand, as do its trends. It had no case like this one, so this counts as unchecked.", "On 14 measured vertical detachment energies (two thirds of them of metal halides' closed-shell anions), ωB97M-V is off by a mean of 0.13 eV (2.7%), but that is too few to judge. It gave no value for 1 more. Its mean signed error is -2.0%, and its largest is 0.22 eV. Its differences between related molecules are 17% off, and 5 of the 5 that are clearly not zero have the right sign. The other methods' mean errors are PBE0-D3(BJ) 11.1% on 14, r²SCAN-D4 15.0% on 14, B2GP-PLYP-D3(BJ) 5.4% on 14, CCSD(T) 1.2% on 14.", "On 16 measured thresholds of dissociative ionisation (of halomethanes, three hydrides and three carbonyls), ωB97M-V is off by a mean of 0.25 eV (2.1%), which passes the limit of 3% that was set beforehand, as do its trends. It had no case like this one, so this counts as unchecked.", "Vertical affinities and the other thresholds have no check of their own."], "check_of_the_search": "120 of these molecules, of up to 25 atoms, were drawn at random and calculated again from other starts, with twice the search. Of 63 main-group ones, 59 kept their ionisation energies and adiabatic affinity within 0.05 eV (about 0.5% of an ionisation energy), and in 1 a value changed by over 0.2 eV or only one search found the ion. Of 57 with a transition metal, 54 kept their ionisation energies and adiabatic affinity within 0.05 eV (about 0.5% of an ionisation energy), and in none a value changed by over 0.2 eV or only one search found the ion.", "check_in_a_second_code": "Psi4 1.11 repeated ωB97M-V's single points for 56 small molecules drawn at random, from its own first guess and with no search for the electronic state. Of 99 adiabatic ionisation energies and affinities, 88 agree within 0.02 eV (about 0.2% of an ionisation energy, or 1% of an affinity), and 9 differ by over 0.1 eV. In 8 of those Psi4's total energies are the higher, as they would be if it stopped in a higher state. The median difference is 0.3 meV. ", "doubts": ["One determinant may give only part of the spin–orbit lowering of the free Y, so thresholds that produce it may be too high.", "Some of these results are doubtful; see the notes after them."], "ionisation": {"vertical_ionisation_energy": {"eV": {"ωB97M-V": 5.6, "PBE0-D3(BJ)": 5.38, "r²SCAN-D4": 5.14, "B2GP-PLYP-D3(BJ)": 5.53, "CCSD(T)": 5.74}, "agreement": "They agree on its sign, and span 0.60 eV (11% of ωB97M-V's).", "of_which_eV": {"spin–orbit": 0.0}}, "adiabatic_ionisation_energy": {"eV": {"ωB97M-V": 5.55, "PBE0-D3(BJ)": 5.31, "r²SCAN-D4": 5.08, "B2GP-PLYP-D3(BJ)": 5.5, "CCSD(T)": 5.69}, "agreement": "They agree on its sign, and span 0.61 eV (11% of ωB97M-V's).", "of_which_eV": {"zero-point": 0.01, "spin–orbit": 0.0}}, "the_ion's_relaxation_from_the_neutral's_structure_in_ωB97M-V_eV": -0.06, "the_orbital_that_is_emptied_in_ωB97M-V": {"percent_on": {"Y 5s": 84, "Y 4d": 8, "beyond the free atoms' filled and partly filled shells": 7}, "rms_radius_Å": 2.2, "without_that_electron_it_is_a": "doublet"}}, "attachment": {"vertical_electron_affinity": {"eV": {"ωB97M-V": 0.25, "PBE0-D3(BJ)": 0.54, "r²SCAN-D4": 0.84, "B2GP-PLYP-D3(BJ)": 0.24, "CCSD(T)": 0.32}, "agreement": "They agree on its sign, and span 0.60 eV (240% of ωB97M-V's).", "of_which_eV": {"spin–orbit": 0.04}}, "adiabatic_electron_affinity": {"eV": {"ωB97M-V": 0.32, "PBE0-D3(BJ)": 0.62, "r²SCAN-D4": 0.92, "B2GP-PLYP-D3(BJ)": 0.31, "CCSD(T)": 0.4}, "agreement": "They agree on its sign, and span 0.61 eV (191% of ωB97M-V's).", "of_which_eV": {"zero-point": 0.07, "spin–orbit": 0.02}}, "anion's_vertical_detachment_energy": {"eV": {"ωB97M-V": 0.28, "PBE0-D3(BJ)": 0.58, "r²SCAN-D4": 0.88, "B2GP-PLYP-D3(BJ)": 0.27, "CCSD(T)": 0.35}, "agreement": "They agree on its sign, and span 0.61 eV (218% of ωB97M-V's).", "of_which_eV": {"spin–orbit": 0.02}}, "the_ion's_relaxation_from_the_neutral's_structure_in_ωB97M-V_eV": -0.03, "the_extra_electron's_orbital_in_the_relaxed_anion_in_ωB97M-V": {"percent_on": {"Y 4d": 68, "C 2p": 14, "beyond the free atoms' filled and partly filled shells": 18}, "rms_radius_Å": 1.9, "without_that_electron_it_is_a": "singlet"}}, "breaking": {"a_threshold_is": "The least energy that an electron has to bring, for two parts at rest in their lowest forms. An ion can appear later than that, since no barrier or rate of breaking is calculated, and attachment happens only at the molecule's resonances, which aren't calculated either. A negative threshold means that the step gives out energy. To break a bond into neutrals or an ion pair, an electron usually has to excite the molecule first, which can take several eV more than the energy given. Only the breaks that are listed were calculated, and another, such as one within a ligand or the loss of H2 or HX, may need less.", "breaks": [{"parts": [{"species": "Y", "name": "yttrium atom", "spins": {"Y": "doublet", "Y⁺": "singlet"}, "in_ωB97M-V_eV": {"adiabatic ionisation energy": 6.17}, "notes": ["The lowest form found of Y⁻ doesn't hold its electron in ωB97M-V."]}, {"species": "Cp", "name": "cyclopentadienyl radical", "spins": {"Cp": "doublet", "Cp⁺": "triplet", "Cp⁻": "singlet"}, "in_ωB97M-V_eV": {"adiabatic ionisation energy": 8.32, "adiabatic electron affinity": 1.78}}], "thresholds": [{"bond dissociation energy at 0 K": "YCp → Y + Cp", "eV": {"ωB97M-V": 4.06, "PBE0-D3(BJ)": 3.97, "r²SCAN-D4": 3.69, "B2GP-PLYP-D3(BJ)": 4.22, "CCSD(T)": 4.26}, "agreement": "They agree on its sign, and span 0.57 eV (14% of ωB97M-V's).", "of_which_eV": {"zero-point": -0.16, "spin–orbit": -0.04}}, {"dissociative ionisation": "e⁻ + YCp → Y⁺ + Cp + 2 e⁻", "eV": {"ωB97M-V": 10.22, "PBE0-D3(BJ)": 10.22, "r²SCAN-D4": 9.85, "B2GP-PLYP-D3(BJ)": 10.35, "CCSD(T)": 10.37}, "agreement": "They agree on its sign, and span 0.52 eV (5% of ωB97M-V's).", "of_which_eV": {"zero-point": -0.16, "spin–orbit": -0.01}, "dissociation_energy_of_YCp⁺_into_these_in_ωB97M-V_eV": 4.67}, {"dissociative ionisation": "e⁻ + YCp → Y + Cp⁺ + 2 e⁻", "eV": {"ωB97M-V": 12.37, "PBE0-D3(BJ)": 12.21, "r²SCAN-D4": 11.89, "B2GP-PLYP-D3(BJ)": 12.41, "CCSD(T)": 12.65}, "agreement": "They agree on its sign, and span 0.76 eV (6% of ωB97M-V's).", "of_which_eV": {"zero-point": -0.08, "spin–orbit": -0.04}, "dissociation_energy_of_YCp⁺_into_these_in_ωB97M-V_eV": 6.82}, {"dissociative attachment": "e⁻ + YCp → Y + Cp⁻", "eV": {"ωB97M-V": 2.27, "PBE0-D3(BJ)": 2.23, "r²SCAN-D4": 2.0, "B2GP-PLYP-D3(BJ)": 2.39, "CCSD(T)": 2.45}, "agreement": "They agree on its sign, and span 0.45 eV (20% of ωB97M-V's).", "of_which_eV": {"zero-point": -0.16, "spin–orbit": -0.04}, "dissociation_energy_of_YCp⁻_into_these_in_ωB97M-V_eV": 2.59}, {"ion pair": "e⁻ + YCp → Y⁺ + Cp⁻ + e⁻", "eV": {"ωB97M-V": 8.44, "PBE0-D3(BJ)": 8.48, "r²SCAN-D4": 8.16, "B2GP-PLYP-D3(BJ)": 8.51, "CCSD(T)": 8.56}, "agreement": "They agree on its sign, and span 0.40 eV (5% of ωB97M-V's).", "of_which_eV": {"zero-point": -0.16, "spin–orbit": -0.01}}]}], "notes": ["In ωB97M-V the lowest dissociative ionisation here is e⁻ + YCp → Y⁺ + Cp + 2 e⁻, at 10.22 eV. It's the lowest in the other methods too."]}, "structures": [{"species": "YCp", "spin": "singlet", "spins_relaxed": ["singlet", "triplet"], "electronic_energies_of_other_low_spins_over_this_one_eV": {"triplet": {"ωB97M-V": 0.51, "PBE0-D3(BJ)": 0.11, "r²SCAN-D4": -0.21, "B2GP-PLYP-D3(BJ)": 0.49}}, "starts_relaxed": {"by the learned potential": 50, "by DFT": 2}, "in_ωB97X-D3(BJ)": {"parts": [{"part": "Y", "count": 1, "Hirshfeld_charge_e": 0.2}, {"part": "Cp", "count": 1, "distances_Å": {"Y–C": [2.607, 2.607, 2.607, 2.607, 2.607]}, "Hirshfeld_charge_e": -0.2}], "zero_point_energy_eV": 2.297, "atoms_Å": "Y 0.000 0.000 0.000; C -0.781 2.374 -0.742; C -0.036 2.569 0.440; C 1.310 2.248 0.166; C 1.397 1.854 -1.186; C 0.106 1.932 -1.747; H -1.844 2.529 -0.857; H -0.429 2.901 1.391; H 2.129 2.290 0.870; H 2.296 1.541 -1.700; H -0.160 1.689 -2.767"}}, {"species": "YCp⁺", "spin": "doublet", "⟨S²⟩_in_ωB97M-V": 0.75, "starts_relaxed": {"by the learned potential": 14, "by DFT": 2}, "in_ωB97X-D3(BJ)": {"parts": [{"part": "Y", "count": 1, "Hirshfeld_charge_e": 0.94, "Hirshfeld_spin": 0.89}, {"part": "Cp", "count": 1, "distances_Å": {"Y–C": [2.52, 2.521, 2.521, 2.521, 2.521]}, "Hirshfeld_charge_e": 0.05, "Hirshfeld_spin": 0.11}], "zero_point_energy_eV": 2.306, "atoms_Å": "Y 0.000 0.000 0.000; C -0.804 2.275 -0.731; C -0.060 2.479 0.454; C 1.290 2.158 0.183; C 1.381 1.755 -1.169; C 0.087 1.827 -1.734; H -1.865 2.450 -0.854; H -0.451 2.839 1.396; H 2.113 2.228 0.882; H 2.285 1.463 -1.686; H -0.173 1.602 -2.760"}}, {"species": "YCp⁻", "spin": "doublet", "⟨S²⟩_in_ωB97M-V": 0.76, "spins_relaxed": ["doublet", "quartet"], "starts_relaxed": {"by the learned potential": 28, "by DFT": 4}, "in_ωB97X-D3(BJ)": {"parts": [{"part": "Y", "count": 1, "Hirshfeld_charge_e": -0.44, "Hirshfeld_spin": 0.76}, {"part": "Cp", "count": 1, "distances_Å": {"Y–C": [2.562, 2.57, 2.628, 2.641, 2.677]}, "Hirshfeld_charge_e": -0.56, "Hirshfeld_spin": 0.24}], "zero_point_energy_eV": 2.23, "atoms_Å": "Y 0.000 0.000 0.000; C 1.790 1.924 0.043; C 0.576 2.599 0.278; C 0.055 2.165 1.512; C 0.951 1.210 2.059; C 2.033 1.059 1.144; H 2.418 2.038 -0.829; H 0.098 3.295 -0.399; H -0.877 2.488 1.953; H 0.849 0.718 3.015; H 2.906 0.437 1.283"}}], "notes_on_the_results": {"doubts": ["The methods disagree on the spin of YCp: the triplet is lower in r²SCAN-D4, by up to 0.21 eV. The relaxed YCp is taken as the singlet in every method.", "The methods disagree on the spin of Y⁺: the triplet is lower in PBE0-D3(BJ) and r²SCAN-D4, by up to 0.10 eV. The relaxed Y⁺ is taken as the singlet in every method.", "In ωB97M-V, Y⁺ is a mixture of spins (⟨S²⟩ is 0.51, against 0.00 for a pure singlet), and no energy is corrected for that."]}, "run_times": ["search over shapes, conformers and spins, with the learned potential OrbMol-v2 (11 atoms): 32 s on 4 vCPUs (AMD EPYC).", "ωB97X-D3(BJ) relaxations of a neutral species, with its vibrations, and its single points in four functionals and with spin–orbit coupling, and its ions at that structure, its Hartree–Fock orbitals and its dipole in small fields, in PySCF (11 atoms): 836 s on 8 vCPUs (AMD EPYC).", "CCSD(T) in a quadruple-zeta basis, in PySCF, 6 runs (11 atoms): 254 to 1,895 s each on 16 vCPUs (AMD EPYC, Intel Xeon).", "search over the ions' shapes, conformers and spins, with the learned potential OrbMol-v2, 2 runs (10 to 11 atoms): 22 to 28 s each on 4 vCPUs (AMD EPYC).", "ωB97X-D3(BJ) relaxations of a cation, with its vibrations, and its single points in four functionals and with spin–orbit coupling, in PySCF (11 atoms): 831 s on 8 vCPUs (AMD EPYC).", "ωB97X-D3(BJ) relaxations of an anion, with its vibrations, and its single points in four functionals and with spin–orbit coupling, in PySCF (11 atoms): 1,578 s on 8 vCPUs (AMD EPYC).", "ωB97X-D3(BJ) relaxations of a neutral species, with its vibrations, and its single points in four functionals and with spin–orbit coupling, and its ions at that structure, its Hartree–Fock orbitals and its dipole in small fields, in PySCF, 2 runs (1 to 10 atoms): 118 to 519 s each on 4 vCPUs (AMD EPYC).", "CCSD(T) in a quadruple-zeta basis, in PySCF, 2 runs (1 atoms): 17 to 20 s each on 4 vCPUs (AMD EPYC).", "ωB97X-D3(BJ) relaxations of a cation, with its vibrations, and its single points in four functionals and with spin–orbit coupling, in PySCF, 2 runs (1 to 10 atoms): 52 to 537 s each on 4 vCPUs (AMD EPYC).", "ωB97X-D3(BJ) relaxations of an anion, in PySCF (1 atoms): 60 s on 4 vCPUs (AMD EPYC).", "CCSD(T) in a quadruple-zeta basis, in PySCF, 3 runs (10 atoms): 145 to 487 s each on 8 vCPUs (AMD EPYC, Intel Xeon).", "ωB97X-D3(BJ) relaxations of an anion, with its vibrations, and its single points in four functionals and with spin–orbit coupling, in PySCF (10 atoms): 441 s on 4 vCPUs (AMD EPYC)."]}